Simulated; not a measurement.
{"formula": "KGaSnSe4", "space_group": "I222", "property": "the gap's shift by zero-point motion and by warming, and its slope", "method": {"name": "the gap with temperature, starting from the crystal as relaxed in r²SCAN+rVV10", "program": "VASP 6.6.1; our DFT code; the learned potential PET-OMAD; the learned potential PET-MAD", "settings": {"functional": "r2SCAN"}, "run_in": "r²SCAN", "by_quantity": ["band gap: r²SCAN+rVV10's gap plus its shift to 300 K, by r²SCAN's harmonic phonons, and in part a learned potential's expansion of a structure that it relaxed and DFT didn't", "slope of the gap with temperature, zero-point shift of the gap: r²SCAN's harmonic phonons, and in part a learned potential's expansion of a structure that it relaxed and DFT didn't"], "in_general": "Second-order perturbation theory (Allen, Heine and Cardona, non-adiabatic) shifts the ground state's band edges by PBEsol's or r²SCAN's harmonic phonons, corrected for long polar waves. Thermal expansion comes from a learned potential, which relaxes the crystal itself, and its effect from the ground state's method. Anharmonicity, spin–orbit coupling and excitons are omitted. PBE's zero-point shifts mostly lie within 25% of measured ones (Miglio and others, 2020), and slopes are usually too gentle. A run that names no functional takes r²SCAN where the tool allows that for the crystal, and otherwise PBEsol. In our tests on 15 crystals, r²SCAN's zero-point shifts were 40% over measured ones at the median. PBEsol's shifts are ABINIT's or Quantum ESPRESSO 7.5's, with our own pseudopotentials. r²SCAN's are VASP's, from displaced supercells. Our scripts join the sums and work out α, the expansion, supercells' force constants and, outside ABINIT, the longest waves.", "caveats": ["The real crystal is tetragonal, of the TlSe type, with Ga and Sn mixed on one site and half its K sites empty. This is an ordered model of it, in I222."]}, "caution": "Some of these results are doubtful; see the notes after them.", "structure": {"cell": {"a": 6.434, "b": 8.118, "c": 8.126}, "sites": [["K", "2a", 0, 0, 0], ["Ga", "2c", 0, 0, 0.5], ["Sn", "2d", 0, 0.5, 0], ["Se", "8k", 0.2368, 0.1676, 0.662]], "relaxed_in": "r²SCAN+rVV10", "starting_structure": "a guess, made by ordering the partly filled sites of an entry of the Crystallography Open Database"}, "values": {"zero-point_shift_of_the_gap_with_r²SCAN's_phonons_in_meV": -109, "shift_of_the_gap_at_300_K_from_the_static_crystal's_with_r²SCAN's_phonons_in_meV": -238, "change_of_the_gap_with_temperature_near_300_K_with_r²SCAN's_phonons_in_meV/K": -0.612, "change_of_the_gap_with_temperature_near_300_K_at_a_fixed_lattice_with_r²SCAN's_phonons_in_meV/K": -0.814, "zero-point_shift_of_the_gap_at_a_fixed_lattice_with_r²SCAN's_phonons_in_meV": -119, "shift_of_the_gap_at_300_K_at_a_fixed_lattice_with_r²SCAN's_phonons_in_meV": -299, "band_gap_at_300_K_with_r²SCAN's_phonons_in_eV": 1.74, "Fröhlich_coupling_α_of_the_more_strongly_coupled_carrier_with_r²SCAN's_phonons": 2.1}, "notes_on_the_results": {"notes": ["The gap with temperature, by the non-adiabatic theory of Allen, Heine and Cardona in VASP, with r²SCAN's electrons and harmonic phonons in the ground state's own cell. Between the ground state's band edges this calculation has a gap of 2.01 eV.", "At a fixed lattice, zero-point motion moves the valence edge (at the zone-boundary point k = (0, 0, 1)) by +64 meV and the conduction edge (at the zone-boundary point k = (0, 0, 1)) by −55, and so the gap by −119. At 300 K these are +166, −133 and −299 meV.", "For comparison, the long-range field of polar phonons alone would bind a hole by 49 meV (α = 2.1, with ⟨√m⟩² = 1.7 electron masses), and an electron by 25 meV (α = 1.1, with ⟨√m⟩² = 0.47 electron masses). That is Fröhlich's αħω, with ε∞ = 5.1, ε₀ = 7.7 and a mean polar phonon of 23 meV. The Born charges and ε∞ are by perturbation theory in our DFT code, with r²SCAN.", "The phonons' mean energy is 17 meV. The atoms' root mean square displacements along one axis at 0 and 300 K are, in pm: K 7.1 and 18.2; Ga 4.7 and 13.0; Se 5.0 and 14.2; Sn 4.2 and 12.9.", "The thermal expansion is by the quasi-harmonic approximation to first order, in the learned potential PET-OMAD, on a structure that the potential relaxed and DFT didn't. Put on the ground state's own cell, it changes the volume by +0.63% at 0 K and +3.52% at 300 K, by which temperature it has changed a by +0.30%, b by +1.75% and c by +1.43%. In r²SCAN+rVV10 that moves the gap by +10 and +61 meV, with a slope of +0.202 meV/K near 300 K. A second learned potential, PET-MAD, gives its own expansion, likewise of a structure that it relaxed, by which the gap in r²SCAN+rVV10 moves by +8 and +46 meV, with a slope of +0.153 meV/K. Such potentials' expansions are typically 10 to 20% off measurement, and they often err on which axis expands more.", "In all, the gap lies −109 meV from the static crystal's at 0 K, and −238 meV at 300 K. Near 300 K it changes by −0.612 meV/K: −0.814 by vibrations and +0.202 by expansion. With r²SCAN+rVV10's static gap of 1.98 eV, that leaves 1.74 eV at 300 K.", "The phonons were calculated in one supercell, of 56 atoms and with one wave vector for its electrons, and interpolated to a mesh of 16×16×16, with a correction for longer polar waves. Halving that mesh moves the shifts at 0 and 300 K by 9 and 1 meV, and the slope by 0.04 meV/K. Another valley lies close to the valence edge, and may shift differently. The sum's broadening, of 20 meV, makes the polar phonons' part of the slope a tenth or two too steep. The interpolation has the atoms' dipoles but not their quadrupoles, which overstates the piezoelectric coupling to sound, and can steepen the gap's fall by a few hundredths of a meV/K. K moves so far that anharmonicity, which is left out, probably matters at 300 K."], "on_the_method": {"caveats": ["The interpolation has the atoms' dipoles but not their quadrupoles, which overstates the piezoelectric coupling to sound, and can steepen the gap's fall by a few hundredths of a meV/K. K moves so far that anharmonicity, which is left out, probably matters at 300 K.", "A second learned potential, PET-MAD, gives its own expansion, likewise of a structure that it relaxed, by which the gap in r²SCAN+rVV10 moves by +8 and +46 meV, with a slope of +0.153 meV/K. Such potentials' expansions are typically 10 to 20% off measurement, and they often err on which axis expands more."]}}, "run_times": {"this_calculation": ["Our DFT code, r²SCAN single point (7 atoms, 96 k-points): 6 s on 4 vCPUs (AMD EPYC).", "Our DFT code, r²SCAN DFPT permittivity and Born charges with their ground state (7 atoms, 96 k-points, further k-points of its own for the field's response): 45 s on 16 vCPUs (Intel Xeon).", "The learned potential PET-OMAD, relaxation, and quasi-harmonic phonons in supercells (7-atom unit cell): 2.1 min on 4 vCPUs (AMD EPYC).", "Our DFT code, r²SCAN+rVV10 single point, 7 runs (7 atoms, 192 k-points): 9 to 10 s each on 4 vCPUs (AMD EPYC), summing to 65 s.", "Our DFT code, r²SCAN+rVV10 single point with band energies, 11 runs (7 atoms, 45 k-points): from 6 s (bands at 10 k-points) to 8 s (bands at 24 k-points) on 4 vCPUs (AMD EPYC), summing to 82 s.", "The learned potential PET-MAD, relaxation, and quasi-harmonic phonons in supercells (7-atom unit cell): 2.1 min on 4 vCPUs (AMD EPYC)."]}}